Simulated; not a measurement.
{"formula": "RbFeF4", "space_group": "P4/mbm", "property": "band gap and magnetic moments under pressure", "method": {"name": "r²SCAN+U (U = 2.5 eV on Fe), from cells of slightly less and more volume with the shape and atoms relaxed, at 0 K", "program": "dft", "known_error": "In our tests of r²SCAN on nine mostly stiff crystals without moments, the gap's dE/d ln V was on average 1.0 eV from the measured one and its dE/dP 7 meV per GPa, though a soft crystal's error per GPa can be many times that, and those tests say nothing of a magnet's slopes."}, "notes": ["The remaining notes are on the crystal's structure and ground state.", "A real form can lie above another if it is made at high pressure or temperature. DFT can also misrank two forms, as r²SCAN puts rutile above anatase, and hcp Co above bcc.", "In our tests on five chlorides and bromides, the gap in r²SCAN with a U was up to 1.5 eV too narrow. We have tested no fluoride, whose gap may be several eV too narrow.", "r²SCAN+U can choose the wrong magnetic order, or give one to a crystal that really has none."], "caution": "Some of these results are doubtful; see the notes after them.", "structure": {"cell": {"a": 5.363, "c": 6.443}, "sites": [["Rb", "2c", 0, 0.5, 0.5], ["Fe", "2a", 0, 0, 0], ["F", "4e", 0, 0, 0.2934], ["F", "4g", 0.1868, 0.6868, 0]], "relaxed_in": "r²SCAN+U (U = 2.5 eV on Fe)", "starting_structure": "a calculated one from the Materials Project"}, "values": {"gap_slope_with_pressure_meV_per_GPa": -16.0, "gap_slope_with_log_volume_eV": 0.69, "least_direct_gap_slope_with_log_volume_eV": 0.69, "log_moment_slope_with_log_volume": 0.02, "hydrostatic_bulk_modulus_GPa": 43.1}, "ground_state": {"method": "r²SCAN+U", "program": "dft", "energy_above_hull_meV_per_atom": 7, "band_gap_eV": 3.61, "magnetic_order": "antiferromagnetic"}, "notes_on_the_results": {"notes": ["With 2% less and more volume (steps of 0.02 in ln V), and the shape and atoms relaxed, in the same magnetic order, the pressure changes by +0.92 and −0.80 GPa, which is a bulk modulus of 43.1 GPa. Each 1% of volume changes a by 0.32% and c by 0.37%.", "The r²SCAN+U gap changes by −14 meV when squeezed and by +13 meV when stretched, so dE/d ln V is 0.69 eV and dE/dP is −16.0 meV per GPa.", "The gap stays direct, so the least direct gap has nearly the same slope.", "The integral of the spin density's size, which is 0.79 μB per atom, changes by −0.04% when squeezed and by +0.03% when stretched, so d ln m/d ln V is 0.02.", "Its elastic constants didn't settle whether the structure is mechanically stable, and these results are for it with its symmetry kept.", "A slope of under 1 eV in the volume is within the method's error, so even its sign is unsure.", "The remaining notes are on the crystal's structure and ground state.", "The crystal lies 7 meV per atom above another structure of this formula, a measured one (COD 1000439) in space group Pbcm."]}, "run_times": {"this_property": ["r²SCAN+U relaxation in a fixed cell, 5 runs (24 atoms, 100 k-points, spin-polarised): from 13 s (1 step) to 25 s (4 steps) on 16 vCPUs (AMD EPYC), summing to 92 s.", "r²SCAN+U single point with band energies, 3 runs (24 atoms, 100 k-points, bands at 17 k-points, spin-polarised): 14 to 16 s each on 16 vCPUs (AMD EPYC), summing to 45 s.", "Together these used 37 vCPU-minutes."]}}